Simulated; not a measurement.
{"formula": "Cu3PS4", "space_group": "Pmn2_1", "property": "point defect", "of": {"defect": "interstitial S"}, "method": {"name": "HSE06 supercell at one k-point, with the atoms held where r²SCAN left them after a search in PBEsol, and corrected for its size", "program": "VASP 6.6.1, with our DFT code for the band gap and the permittivities, and pydefect 0.10.1 for the correction", "known_error": "This sort of defect wasn't checked systematically, but donors' levels deeper than 0.1 eV were 0.3 eV from measured ones on average, and anion vacancies' 0.5 eV."}, "notes": ["Charges from 0 to −2 were calculated, in a supercell of 64 atoms whose images lie 11.3 Å apart. There, at one mean-value k-point, away from Γ, VASP relaxed nine defect structures with PBEsol, and then, with r²SCAN, the best at each charge that the defect held. A relaxation stops, often at its first step in the second functional, once it is predicted to gain under 4 meV more in the first or 8 meV in the second, and that gain is counted. One that runs out of steps may have up to 50 meV left. The size correction (after Kumagai and Oba) uses a static permittivity of 9.6 to 10.2 by axis.", "Each charge's spin was chosen in PBEsol, at a k-point that splits degenerate levels, so a higher one may be the true one. Only its likeliest places were calculated, so a lower one may have been missed. Only the nearest neighbours are listed, so longer bonds may be left out.", "The remaining notes are on the crystal's structure and ground state.", "r²SCAN puts Cu's and Ag's filled d levels too high, so such a compound's gap is typically 0.6 to 1.1 eV too narrow, and can close."], "structure": {"cell": {"a": 7.22, "b": 6.291, "c": 6.038}, "sites": [["Cu", "2a", 0, 0.1514, 0], ["Cu", "4b", 0.2471, 0.3248, 0.4924], ["P", "2a", 0, 0.8256, 0.5027], ["S", "2a", 0, 0.1355, 0.6231], ["S", "2a", 0, 0.8213, 0.158], ["S", "4b", 0.2372, 0.668, 0.6183]], "relaxed_in": "r²SCAN", "starting_structure": "a measured one from the Crystallography Open Database"}, "values": {"host_band_gap_eV": 2.24, "stable_charges": [0, -1], "further_charges_may_be_stable": true, "transition_levels": [{"charges": "0/-1", "above_valence_band_eV": 1.18, "below_conduction_band_eV": 1.07}]}, "ground_state": {"method": "r²SCAN", "program": "our DFT code", "energy_above_hull_meV_per_atom": 0, "magnetic_order": "none"}, "notes_on_the_results": {"notes": ["VASP then ran HSE06 on three of the defect's structures and on the perfect cell, with the atoms held. Those are the states that were stable in r²SCAN or might become so, and the hybrid hasn't tested any other charge. The valence-band top is the perfect cell's highest level, moved by r²SCAN's step from its k-point to the true top, and the gap of 2.2 eV is HSE06's by our DFT code.", "As the Fermi level rises through the gap, the defect's charge goes from 0 to −1. (0/−1) lies 1.18 eV above the valence-band top and 1.07 eV below the conduction-band bottom. No positive state was found to be stable in the gap.", "Counting from the valence-band top, the study from r²SCAN's energies, in the same gap, has (0/−1) at 1.44 eV.", "At a charge of −1, with one unpaired electron and 80% of the atoms' spin on three S and two Cu, it has 1 P at 2.08 Å and 2 Cu at 2.24 Å. At a charge of 0, it has 1 P at 2.06 Å and 2 Cu at 2.23 Å.", "No run was made at a positive charge, since the search stops where PBEsol shows no level of the defect's own for more holes, so such a state isn't ruled out."]}, "run_times": {"this_property": ["Our DFT code, r²SCAN single point (16 atoms, 36 k-points): 8 s on 4 vCPUs (AMD EPYC).", "Our DFT code, HSE06 single point with band energies (16 atoms, 54 k-points, bands at 3 k-points): 85 s on 16 vCPUs (AMD EPYC).", "Our DFT code, r²SCAN single point with band energies (16 atoms, 64 k-points, bands at 4 k-points): 13 s on 4 vCPUs (AMD EPYC).", "Our DFT code, r²SCAN DFPT Γ-point phonons, permittivity and Born charges with their ground state (16 atoms, 96 k-points, further k-points of its own for the field's response): 80 s on 16 vCPUs (AMD EPYC).", "pydefect, finite-size charge corrections, 8 runs: 2 to 3 s each on 4 vCPUs (Intel Xeon), summing to 17 s.", "Its runs, timed or not, include those on the perfect crystal, and the semilocal search for the defect's structures."]}}